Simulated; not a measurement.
{"formula": "Ho3AlC", "space_group": "Pm-3m", "property": "Seebeck coefficient against doping and temperature", "of": {"carriers": "holes"}, "method": {"name": "Boltzmann equation at a constant relaxation time, on r²SCAN's bands with spin–orbit coupling", "program": "VASP 6.6.1 and BoltzTraP2 26.3.1", "known_error": "In our tests on six undoped semimetals at 300 K, it had the wrong sign in four, and missed the measured coefficients by 9 to 177 μV/K. In later tests with our DFT code on ScAs and WSi₂, whose bands overlap by over 1 eV, it had the right signs, and missed their small coefficients by up to 7 μV/K. Our only test on a doped crystal whose bands overlap by over 0.1 eV in r²SCAN was Cu₃SbSe₄, which is really a semiconductor, and there it missed measured coefficients by up to 340 μV/K."}, "notes": ["The bands are VASP's, with its own PAW files, since our DFT code can't give spin–orbit coupling with the PAW files that we made to hold 4f in the core. So their gap without the coupling can differ from the ground state's.", "BoltzTraP2 interpolated the bands from 130 k-points that symmetry leaves distinct, and misses further points near the edges by about 1 meV.", "Each mass is that of one parabolic band with as many holes and the same conductivity or Seebeck coefficient. Those are of the holes alone, and count the undoped crystal's own among them.", "While one sign of carrier conducts, the coefficient depends on how the relaxation time changes with energy, and not on its length. The second set of values has scattering in proportion to the density of states, which in doped crystals missed measurements by more, nearly always falling short, and sometimes had the wrong sign. Among undoped semimetals it had the measured sign in CoSi, NbP, NbAs, TaAs and ScAs, but on r²SCAN's bands not in Fe₂VAl.", "Doping only moves the Fermi level in the static crystal's bands, which is crude at 10²¹ per cm³. Phonon drag and polarons are left out, and whether the crystal can be so doped or so heated isn't calculated.", "The remaining notes are on the crystal's structure and ground state.", "Ho is calculated as trivalent, with its 4f electrons held in the core, so their moment and levels are left out. Its PAW file is pslibrary's, regenerated with an added f projector that was set by agreement with VASP."], "caution": "Some of these results are doubtful; see the notes after them.", "values": {"net_doping_per_cm3": [1e+18, 1e+19, 1e+20, 1e+21], "seebeck_coefficient_microvolt_per_K": {"300 K": [-32, -29, -5, 50], "600 K": [-27, -25, -5, 85], "900 K": [-24, -23, -10, 84]}, "seebeck_coefficient_with_scattering_by_density_of_states_microvolt_per_K": {"300 K": [-2, -1, 5, 4], "600 K": [-23, -22, -16, -2], "900 K": [-42, -42, -38, -19]}, "conductivity_over_relaxation_time_1e18_per_ohm_m_s": {"300 K": [13, 13, 12, 31], "600 K": [18, 18, 17, 29], "900 K": [24, 24, 24, 30]}, "undoped_seebeck_coefficient_microvolt_per_K": {"300 K": -32, "600 K": -27, "900 K": -24}, "undoped_seebeck_coefficient_with_scattering_by_density_of_states_microvolt_per_K": {"300 K": -2, "600 K": -23, "900 K": -42}, "undoped_conductivity_over_relaxation_time_1e18_per_ohm_m_s": {"300 K": 13, "600 K": 18, "900 K": 24}, "undoped_carriers_of_each_sign_per_cm3": {"300 K": 1e+20, "600 K": 1.9e+20, "900 K": 3.4e+20}, "fermi_level_below_the_valence_band_top_eV": {"300 K": [0.05, 0.05, 0.07, 0.23], "600 K": [0.05, 0.05, 0.07, 0.21], "900 K": [0.04, 0.04, 0.06, 0.17]}, "conductivity_mass_in_electron_masses": {"300 K": [0.74, 0.74, 0.74, 0.9], "600 K": [0.82, 0.82, 0.83, 1.0], "900 K": [1.0, 1.0, 1.0, 1.2]}, "seebeck_mass_in_electron_masses": {"300 K": [1.3, 1.3, 1.3, 1.7], "600 K": [1.5, 1.5, 1.5, 1.9], "900 K": [1.8, 1.8, 1.8, 2.1]}, "highest_power_factor_over_relaxation_time_1e10_W_per_m_K2_s": {"300 K": 8.0, "600 K": 21, "900 K": 21}, "doping_at_that_power_factor_per_cm3": {"300 K": 1e+21, "600 K": 1e+21, "900 K": 1e+21}, "seebeck_coefficient_at_that_power_factor_microvolt_per_K": {"300 K": 50, "600 K": 85, "900 K": 84}, "overlap_of_these_bands_eV": 0.15}, "structure": {"cell": {"a": 4.839}, "sites": [["Ho", "3c", 0, 0.5, 0.5], ["Al", "1a", 0, 0, 0], ["C", "1b", 0.5, 0.5, 0.5]], "relaxed_in": "r²SCAN", "starting_structure": "a calculated one from the Materials Project"}, "ground_state": {"method": "r²SCAN", "program": "our DFT code", "energy_above_hull_meV_per_atom": 0, "magnetic_order_without_4f_moments": "none"}, "notes_on_the_results": {"notes": ["The undoped crystal's own electrons and holes change the coefficient by 10 μV/K or more up to 10²⁰ per cm³ at 300 K, up to 10²¹ at 600 K and up to 10²¹ at 900 K, and the second set's often at heavier doping and lower temperature too. Those values, of which some even have their sign reversed, hang on the overlap, and on giving electrons and holes the same relaxation time. r²SCAN can close a real gap. In our DFT code and without spin–orbit coupling, HSE06 gives these bands no gap.", "The bands have an overlap of 0.15 eV, against an overlap of 0.19 eV without spin–orbit coupling. A narrow gap or an overlap can change much with the method, and these results with it. The 4f electrons of Ho are held in the core. That leaves out their moments, which would scatter the carriers, and their levels, which may lie in the gap and trap them.", "Within 0.3 eV of their top, the valence bands have maxima at Γ (one valley) and at Γ (one valley, 0.12 eV lower).", "If the real crystal has a gap, even HSE06 may leave it too narrow or closed, since the structure was relaxed without one, which can move the bonds that set it.", "The undoped values hang on the overlap, and the coefficient above all on the assumption that electrons and holes have the same relaxation time.", "The highest power factor is sought among the dopings of 10¹⁷ to 10²¹ per cm³ that give the coefficient the carriers' own sign, and leave the Fermi level within 0.5 eV of the overlap. At 300, 600 and 900 K it is still rising at one of those limits. At 300, 600 and 900 K its coefficient is under 100 μV/K in size, so the carriers' own conduction of heat would leave a poor thermoelectric.", "The remaining notes are on the crystal's structure and ground state.", "The ground state's bands, in r²SCAN, touch or overlap only slightly, and that functional can close a real gap."]}, "run_times": {"this_property": ["VASP, r²SCAN single point, 2 runs (5 atoms): 21 s (54 k-points, light settings) and 60 s (500 k-points) on 4 vCPUs (AMD EPYC).", "VASP, r²SCAN single point with band energies (5 atoms, 500 k-points, bands at 241 k-points): 4.2 min on 4 vCPUs (AMD EPYC).", "VASP, r²SCAN+SOC single point with band energies, 4 runs (5 atoms, 500 k-points): from 2.8 min (bands at 19 k-points) to 3.5 min (bands at 55 k-points) on 16 vCPUs (AMD EPYC), summing to 13 min.", "BoltzTraP2, band interpolation and Boltzmann transport (5 atoms, 8 bands, 130 irreducible k-points): 14 s on 4 vCPUs (AMD EPYC).", "BoltzTraP2, band interpolation and search for valleys (5 atoms, 8 bands, 130 irreducible k-points): 15 s on 4 vCPUs (AMD EPYC).", "Together these used 3.9 vCPU-hours."]}}